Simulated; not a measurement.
{"formula": "Ca3Al2Si3O12", "space_group": "Ia-3d", "property": "the electronic and static permittivities, Born charges and optical vibrations at Γ", "method": {"name": "the dielectric response, starting from the crystal as relaxed in PBE+D3", "program": "our DFT code", "run_in": "PBE+D3", "as_run": ["Our DFT code calculated the response to a field and the vibrations at Γ by perturbation theory in PBE+D3, for the relaxed crystal."], "by_quantity": ["birefringence: PBE+D3, of the electrons alone, at long wavelengths; in size", "refractive index: PBE+D3, of the electrons alone, at long wavelengths"], "in_general": "Perturbation theory gives the electronic permittivity and, except in most magnets, the Born charges. Where it can't take the ground state's functional, another stands in. Harmonic vibrations give the ions' part. Against measurements, r²SCAN's electronic permittivity was typically 5% off (HSE06's 2%), at worst 31% high or 66% low, and the top frequency 3%. Across 120 crystals, r²SCAN's static permittivity was typically 4% off below 20, and 21% above. Our DFT code gives the electrons' response and force constants. A repeat uses VASP. Our own scripts take slopes where runs give only forces or Berry phases, impose symmetry and sum rules, find the modes, and apply Gonze and Lee's formulas."}, "notes": ["Our DFT code calculated the response to a field and the vibrations at Γ by perturbation theory in PBE+D3, for the relaxed crystal."], "structure": {"cell": {"a": 11.872}, "sites": [["Ca", "24c", 0.125, 0, 0.25], ["Al", "16a", 0, 0, 0], ["Si", "24d", 0.375, 0, 0.25], ["O", "96h", 0.0379, 0.0458, 0.6512]], "relaxed_in": "PBE+D3", "starting_structure": "a measured one from the Crystallography Open Database"}, "values": {"electronic_permittivity": 3.24, "static_permittivity": 9.1, "refractive_index": 1.799, "birefringence": 0, "lowest_optical_vibration_at_Γ_in_cm⁻¹": 149, "highest_vibration_at_Γ_without_the_longitudinal_shift_in_cm⁻¹": 980, "highest_vibration_at_Γ_with_the_longitudinal_shift_in_cm⁻¹": 980}, "notes_on_the_results": {"notes": ["Electronic permittivity ε∞, with the ions held: 3.24. Well below the gap and above the vibrations, the mean gives a refractive index of 1.799.", "Born charges in e, as means over directions: Ca +2.42 (principal values +2.10, +2.46 and +2.69), Al +3.20 (principal values +2.86, +3.37 and +3.37), Si +3.15, O −1.92 (principal values −2.50, −1.69 and −1.59).", "Static permittivity, with the ions free and the cell held: 9.13. Of the 5.89 that the ions add to the mean, 1.82 comes from the vibration at 427 cm⁻¹ (kinetic energy 47% Al, 34% O and 17% Ca), 1.40 from that at 378 cm⁻¹ (51% O and 40% Al) and 0.53 from that at 177 cm⁻¹ (42% O, 26% Ca, 16% Si and 16% Al). The lowest vibration that adds 0.1 or more is at 149 cm⁻¹ (72% Ca, 17% O and 11% Al), and adds 0.21. The polar vibrations' mean frequency, weighted by what each adds and taken over inverse squares, is 303 cm⁻¹.", "Optical vibrations at Γ, without the longitudinal shift, run from 149 to 980 cm⁻¹, and number 237. The lowest one's kinetic energy is 72% Ca, 17% O and 11% Al, and the highest one's 60% O and 39% Si. With the field that a long polar wave brings, the polar vibrations reach 973 cm⁻¹ at most, so the highest frequency is still the 980 of one that isn't polar."]}, "run_times": {"this_calculation": ["Our DFT code, PBE+D3 DFPT Γ-point phonons, permittivity and Born charges with their ground state (80 atoms, 3×3×3 k-mesh): 16 min on 16 vCPUs (AMD EPYC)."]}}